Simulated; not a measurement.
{"material": "amorphous Al₀.₈Si₀.₂O₁.₆ on Si", "family": "amorphous insulators on silicon, germanium and other cubic channels", "design": {"channel": "Si", "host": "Al", "guest": "Si", "share": 0.2, "nitrogen": 0}, "what": "one cell of amorphous Al₀.₈Si₀.₂O₁.₆", "formula": "Al36O72Si9", "method": "Quenched from the melt with the learned potential PET-MAD, which also gave the vibrations, and relaxed with its cell in r²SCAN (our DFT code). The gap with vibrations is from one snapshot, so its difference from the gap at rest is noisy. A gap is at Γ. It passes over one filled level for every 20 anions, and up to as many empty ones that are spread over fewer than ten atoms. Our DFT code is version 0.2.0, and VASP is version 6.6.1, in our patched build r10. PET-MAD gives forces in two ways, as the gradient of its energy and by a quicker direct prediction, which needn't agree with it. This cell was quenched with the gradient, and the glasses in the method's own check against measurements with the direct forces. The optical permittivity is from r²SCAN in VASP.", "check_against_measurements": {"summary": "This method failed its check, against internal photoemission from one group on 12 channels and photoemission from seven groups on silicon. Between channels, a change in the insulator's conduction edge over the channel's valence edge was 0.68 eV off (root mean square), where 0.5 was allowed and predicting no change gives 0.70. A change of insulator was 0.69 eV off for electrons, against 0.64, and 0.87 for holes, against 0.92. Without silica, both were about twice as far off as predicting no change. Against internal photoemission, the conduction edges of insulators other than silica lay 0.5 eV too low on silicon, on average, and 0.5 eV too high on germanium. Barriers for holes were 0.7 eV too high on average, and Al₂O₃'s and HfO₂'s on silicon 0.9 to 2.3 eV too high. Nine of the alloy channels weren't compared, SiGe among them. The channel's gap, which the barrier for electrons subtracts, is unchecked, as are the density, the permittivity and the bonds.", "properties": {}}, "caveats": ["By our own rule, a cell is partly crystallised if its cations' strongest Bragg peak is over half a perfect crystal's. Glassy ones have 0.15 to 0.4 of it, and some lie between.", "The hybrid's gaps of these glasses can miss those of real films by about 2 eV either way. Silica's is 9.9 eV against a measured 8.9 (Afanas'ev and Stesmans, 2000)."], "quench_ps": 13.8, "partly_crystallised": false, "density_g_cm3": 2.866, "optical_permittivity_zz": 2.616, "gap_ev": {"r2scan": 4.563, "hse06": 5.69, "dielectric_dependent_pbe0": 7.797, "dielectric_dependent_pbe0_with_vibrations": 7.657}, "cations": {"Al": {"anions_around": 4.5, "median_bond_angstrom": 1.807}, "Si": {"anions_around": 4.0, "median_bond_angstrom": 1.61}}, "largest_force_left_ev_angstrom": 0.017, "structure_from_learned_potential": {"lattice_angstrom": [[11.148, 0.0, 0.0], [0.0, 11.148, 0.0], [0.0, 0.0, 11.148]], "sites_fractional": [["Al", 0.983, 0.1933, 0.5941], ["O", 0.7993, 0.8132, 0.3622], ["Al", 0.3883, 0.2773, 0.2128], ["O", 0.7412, 0.4033, 0.5627], ["O", 0.859, 0.4343, 0.3148], ["O", 0.5226, 0.5206, 0.9535], ["O", 0.2369, 0.2459, 0.2239], ["Al", 0.4968, 0.1583, 0.6792], ["O", 0.9744, 0.4703, 0.5361], ["Al", 0.1493, 0.6711, 0.9914], ["O", 0.1175, 0.111, 0.6079], ["O", 0.4724, 0.1395, 0.1974], ["O", 0.7091, 0.8692, 0.6095], ["O", 0.0457, 0.887, 0.7053], ["Al", 0.4089, 0.9888, 0.1723], ["O", 0.6516, 0.0251, 0.0181], ["O", 0.6322, 0.119, 0.6005], ["O", 0.1048, 0.947, 0.9284], ["O", 0.4727, 0.8806, 0.6639], ["O", 0.0185, 0.9053, 0.4319], ["O", 0.9136, 0.1338, 0.2762], ["O", 0.2203, 0.5406, 0.4627], ["O", 0.3855, 0.3966, 0.3131], ["O", 0.9785, 0.0043, 0.0844], ["O", 0.6061, 0.5406, 0.7325], ["Al", 0.2019, 0.5947, 0.7672], ["Si", 0.8728, 0.2606, 0.8288], ["O", 0.5961, 0.7817, 0.8808], ["Al", 0.6042, 0.8673, 0.7385], ["Al", 0.5712, 0.3853, 0.0253], ["Si", 0.3409, 0.5882, 0.5255], ["O", 0.2078, 0.1667, 0.8876], ["Al", 0.2172, 0.3285, 0.8341], ["O", 0.0559, 0.1986, 0.0924], ["O", 0.9557, 0.7948, 0.1814], ["O", 0.115, 0.4564, 0.7962], ["Al", 0.9943, 0.5294, 0.2463], ["Al", 0.7196, 0.4104, 0.2491], ["O", 0.993, 0.6346, 0.3703], ["O", 0.372, 0.392, 0.8305], ["O", 0.158, 0.7786, 0.317], ["Al", 0.0454, 0.8622, 0.0629], ["Al", 0.88, 0.371, 0.4577], ["O", 0.8981, 0.0592, 0.6002], ["Al", 0.6202, 0.869, 0.0231], ["O", 0.6987, 0.0346, 0.2711], ["O", 0.1293, 0.0387, 0.269], ["O", 0.2124, 0.3759, 0.9959], ["Al", 0.0746, 0.5862, 0.4994], ["O", 0.271, 0.9514, 0.7766], ["Al", 0.3553, 0.4625, 0.9743], ["O", 0.3605, 0.6892, 0.2311], ["O", 0.6074, 0.4815, 0.327], ["Al", 0.0686, 0.1034, 0.9544], ["Al", 0.4251, 0.7831, 0.3428], ["Al", 0.1482, 0.2916, 0.3596], ["Al", 0.8637, 0.7092, 0.0696], ["Al", 0.6497, 0.2702, 0.5458], ["Al", 0.052, 0.9618, 0.5724], ["O", 0.3811, 0.7169, 0.48], ["O", 0.7009, 0.4382, 0.0962], ["Al", 0.9892, 0.4826, 0.6964], ["Al", 0.6199, 0.137, 0.1331], ["Al", 0.3324, 0.062, 0.8902], ["O", 0.8816, 0.3704, 0.9226], ["O", 0.5807, 0.8059, 0.3728], ["O", 0.4281, 0.3673, 0.0861], ["O", 0.5306, 0.3113, 0.664], ["O", 0.3477, 0.9254, 0.308], ["O", 0.9529, 0.1482, 0.8657], ["O", 0.3626, 0.1027, 0.6136], ["O", 0.6864, 0.9924, 0.7921], ["O", 0.7333, 0.7996, 0.1113], ["O", 0.4544, 0.4887, 0.519], ["O", 0.4781, 0.1116, 0.829], ["O", 0.9956, 0.7323, 0.9764], ["O", 0.012, 0.2666, 0.4548], ["Al", 0.338, 0.9403, 0.6288], ["O", 0.7805, 0.2232, 0.4432], ["Si", 0.2206, 0.7099, 0.207], ["Si", 0.0214, 0.0905, 0.1917], ["Si", 0.4993, 0.4139, 0.3954], ["O", 0.2211, 0.927, 0.5255], ["O", 0.6107, 0.2359, 0.0019], ["Si", 0.2431, 0.1886, 0.5867], ["Si", 0.7769, 0.1518, 0.3148], ["O", 0.8434, 0.5386, 0.7275], ["O", 0.1385, 0.598, 0.154], ["O", 0.3375, 0.5733, 0.6762], ["O", 0.0803, 0.3945, 0.253], ["O", 0.2539, 0.2302, 0.4523], ["O", 0.9043, 0.5581, 0.119], ["O", 0.708, 0.2466, 0.2243], ["O", 0.7131, 0.6352, 0.543], ["O", 0.5352, 0.8876, 0.1591], ["Al", 0.96, 0.7914, 0.3385], ["Al", 0.1468, 0.3247, 0.1235], ["O", 0.7382, 0.2166, 0.8022], ["O", 0.1756, 0.7412, 0.836], ["Si", 0.1437, 0.8782, 0.8064], ["O", 0.1952, 0.7976, 0.0869], ["Al", 0.6984, 0.7748, 0.4805], ["O", 0.5465, 0.2832, 0.4314], ["Al", 0.6386, 0.1203, 0.8867], ["Al", 0.1893, 0.9255, 0.367], ["Al", 0.4569, 0.4484, 0.7028], ["Al", 0.8228, 0.4837, 0.0062], ["O", 0.3532, 0.0037, 0.0294], ["O", 0.087, 0.6207, 0.6522], ["O", 0.2355, 0.2948, 0.6787], ["O", 0.7651, 0.6198, 0.9509], ["Al", 0.68, 0.8672, 0.257], ["Si", 0.7302, 0.5323, 0.6399], ["O", 0.2697, 0.587, 0.9323], ["Al", 0.6227, 0.6191, 0.8815], ["Al", 0.752, 0.0217, 0.6477], ["O", 0.9379, 0.3054, 0.6992]]}, "structure_after_r2scan": {"lattice_angstrom": [[10.921, 0.031, 0.119], [0.031, 11.254, -0.082], [0.119, -0.082, 11.204]], "sites_fractional": [["Al", 0.9816, 0.1949, 0.5881], ["O", 0.8019, 0.8143, 0.3632], ["Al", 0.387, 0.2738, 0.2111], ["O", 0.7371, 0.4065, 0.5599], ["O", 0.8599, 0.435, 0.3144], ["O", 0.5234, 0.5175, 0.9564], ["O", 0.2334, 0.2388, 0.2227], ["Al", 0.4968, 0.1619, 0.6827], ["O", 0.9714, 0.4721, 0.5369], ["Al", 0.1513, 0.6748, 0.992], ["O", 0.1179, 0.1133, 0.6068], ["O", 0.4728, 0.1378, 0.199], ["O", 0.7125, 0.8699, 0.6082], ["O", 0.0456, 0.8896, 0.7075], ["Al", 0.4063, 0.9892, 0.1731], ["O", 0.6561, 0.0241, 0.0168], ["O", 0.633, 0.1215, 0.5993], ["O", 0.1051, 0.9482, 0.9308], ["O", 0.4742, 0.8746, 0.6657], ["O", 0.0206, 0.9099, 0.4333], ["O", 0.9207, 0.1333, 0.2828], ["O", 0.2191, 0.5373, 0.4638], ["O", 0.3767, 0.3897, 0.3162], ["O", 0.9665, 0.0035, 0.0838], ["O", 0.6002, 0.542, 0.733], ["Al", 0.1988, 0.5948, 0.768], ["Si", 0.8696, 0.2623, 0.8263], ["O", 0.5999, 0.7816, 0.8823], ["Al", 0.6071, 0.8653, 0.7401], ["Al", 0.5715, 0.383, 0.0261], ["Si", 0.3408, 0.5865, 0.5257], ["O", 0.205, 0.1675, 0.8863], ["Al", 0.2149, 0.3282, 0.8331], ["O", 0.0537, 0.194, 0.0918], ["O", 0.9595, 0.7946, 0.184], ["O", 0.1125, 0.4559, 0.7938], ["Al", 0.9973, 0.5318, 0.2468], ["Al", 0.7212, 0.4072, 0.247], ["O", 0.9921, 0.6355, 0.373], ["O", 0.371, 0.392, 0.8313], ["O", 0.1577, 0.7779, 0.319], ["Al", 0.0458, 0.8657, 0.0661], ["Al", 0.8801, 0.3733, 0.4558], ["O", 0.899, 0.0604, 0.5986], ["Al", 0.6242, 0.8697, 0.0246], ["O", 0.7017, 0.0348, 0.2723], ["O", 0.132, 0.0217, 0.2529], ["O", 0.2064, 0.3751, 0.9957], ["Al", 0.0715, 0.5871, 0.5016], ["O", 0.2721, 0.9541, 0.7766], ["Al", 0.3519, 0.461, 0.9751], ["O", 0.3646, 0.69, 0.2303], ["O", 0.6013, 0.4785, 0.3193], ["Al", 0.0632, 0.1036, 0.9518], ["Al", 0.4242, 0.7824, 0.3442], ["Al", 0.157, 0.3001, 0.3612], ["Al", 0.866, 0.7086, 0.0734], ["Al", 0.6476, 0.2716, 0.5439], ["Al", 0.0529, 0.9644, 0.5756], ["O", 0.3792, 0.7139, 0.4796], ["O", 0.7034, 0.4331, 0.0958], ["Al", 0.9863, 0.4822, 0.6961], ["Al", 0.624, 0.1349, 0.1338], ["Al", 0.3305, 0.0627, 0.8921], ["O", 0.8824, 0.3728, 0.9186], ["O", 0.5804, 0.8077, 0.3739], ["O", 0.424, 0.3667, 0.0873], ["O", 0.527, 0.3123, 0.6605], ["O", 0.3481, 0.9239, 0.3091], ["O", 0.9476, 0.1493, 0.8645], ["O", 0.3665, 0.1009, 0.6129], ["O", 0.6853, 0.9939, 0.79], ["O", 0.7363, 0.8011, 0.1132], ["O", 0.4545, 0.4867, 0.5163], ["O", 0.4766, 0.1152, 0.8307], ["O", 0.997, 0.7357, 0.9778], ["O", 0.0162, 0.2719, 0.4538], ["Al", 0.3415, 0.9408, 0.6284], ["O", 0.7827, 0.2252, 0.444], ["Si", 0.2227, 0.7118, 0.206], ["Si", 0.0215, 0.0853, 0.1887], ["Si", 0.4957, 0.4102, 0.3926], ["O", 0.2238, 0.9273, 0.5259], ["O", 0.6103, 0.2331, 0.0066], ["Si", 0.2467, 0.1877, 0.5849], ["Si", 0.7791, 0.1517, 0.3165], ["O", 0.8377, 0.5397, 0.7274], ["O", 0.1403, 0.6016, 0.1537], ["O", 0.3361, 0.5714, 0.6754], ["O", 0.087, 0.399, 0.2535], ["O", 0.2578, 0.2259, 0.4505], ["O", 0.9059, 0.5591, 0.1208], ["O", 0.7136, 0.2441, 0.2241], ["O", 0.7094, 0.6376, 0.5439], ["O", 0.5365, 0.8907, 0.1599], ["Al", 0.9664, 0.7925, 0.34], ["Al", 0.1447, 0.3195, 0.1237], ["O", 0.7317, 0.2205, 0.803], ["O", 0.1799, 0.7435, 0.8349], ["Si", 0.1446, 0.8788, 0.8072], ["O", 0.1993, 0.7987, 0.0875], ["Al", 0.698, 0.7754, 0.4804], ["O", 0.5478, 0.2827, 0.4273], ["Al", 0.6382, 0.1198, 0.889], ["Al", 0.1879, 0.9253, 0.368], ["Al", 0.4542, 0.4486, 0.7033], ["Al", 0.8254, 0.4849, 0.0074], ["O", 0.353, 0.007, 0.0304], ["O", 0.0836, 0.6208, 0.6544], ["O", 0.2402, 0.2936, 0.678], ["O", 0.7651, 0.6187, 0.9554], ["Al", 0.6821, 0.8688, 0.2589], ["Si", 0.7257, 0.5344, 0.6379], ["O", 0.267, 0.5847, 0.9295], ["Al", 0.6228, 0.6181, 0.8835], ["Al", 0.7505, 0.022, 0.6451], ["O", 0.9353, 0.3051, 0.6964]]}, "run_times": ["r²SCAN and HSE06 on the channel's crystal in our DFT code (8 atoms): 26 s on 16 vCPUs (Intel Xeon).", "melt and quench of the insulator on the channel with PET-MAD, 10 runs (234 atoms): 831 to 1,575 s each on 16 vCPUs (AMD EPYC, Intel Xeon).", "r²SCAN relaxation of the stack in our DFT code, 10 runs (234 atoms): 92 to 159 s each on 16 vCPUs (AMD EPYC, Intel Xeon).", "melt, quench and vibrations of the glass with PET-MAD, on its energy's gradient, 6 runs (117 atoms): 5,749 to 5,872 s each on 4 vCPUs (AMD EPYC).", "r²SCAN relaxation of the glass in our DFT code, 6 runs (117 atoms): 71 to 146 s each on 16 vCPUs (AMD EPYC).", "levels of the glass in our DFT code, once with HSE06 and twice with dielectric-dependent PBE0, 6 runs (117 atoms): 137 to 496 s each on 16 vCPUs (AMD EPYC, Intel Xeon)."]}